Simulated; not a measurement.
{"formula": "Sc2O3", "space_group": "C2/m", "property": "dielectric response", "method": {"name": "r²SCAN perturbation theory, at 0 K", "program": "dft", "known_error": "In our tests against measurements, in r²SCAN, electronic permittivities under 5, in transition metals' compounds, were typically 10% off (4 crystals), and static ones from 20 to 40 were 16% off (20, mostly measured at room temperature)."}, "notes": ["The indices and the reflectance, at normal incidence, hold well below the gap and above the vibrations, and the polarisability is by Clausius and Mossotti's relation. A single permittivity is a mean over directions, and the single index and the reflectance follow from the mean electronic permittivity. The principal indices are listed lowest first, and the birefringence is their spread.", "Tensors have x along a and y in the plane of a and b, and a Born tensor is that of the atom at its site's listed position, with a row for each direction of the field. An element's sites are numbered in the structure's order.", "The listed frequencies are harmonic, at Γ and transverse, with each degenerate set given once. Stability away from Γ wasn't calculated.", "The remaining notes are on the crystal's structure and ground state.", "The gap in r²SCAN is typically 20 to 30% too narrow, by our tests."], "caution": "The crystal's structure or ground state is in some doubt; see the notes after the results.", "structure": {"cell": {"a": 13.245, "b": 3.192, "c": 7.995, "beta": 100.6}, "sites": [["Sc", "4i", 0.1358, 0, 0.4866], ["Sc", "4i", 0.1918, 0, 0.1366], ["Sc", "4i", 0.4689, 0, 0.184], ["O", "2a", 0, 0, 0], ["O", "4i", 0.033, 0, 0.6586], ["O", "4i", 0.2908, 0, 0.3786], ["O", "4i", 0.3263, 0, 0.0349], ["O", "4i", 0.3741, 0, 0.7206]], "relaxed_in": "r²SCAN", "starting_structure": "a calculated one from the Open Quantum Materials Database"}, "values": {"static_permittivity": 23.3, "electronic_permittivity": 4.63, "ionic_permittivity": 18.6, "refractive_index": 2.15, "principal_refractive_indices": [2.117, 2.168, 2.169], "birefringence": 0.052, "reflectance_below_the_gap": 0.134, "electronic_polarisability_Å3_per_formula_unit": 7.24, "static_permittivity_tensor": [[26.2, 0, -0.8], [0, 21.6, 0], [-0.8, 0, 21.9]], "electronic_permittivity_tensor": [[4.49, 0, 0.03], [0, 4.7, 0], [0.03, 0, 4.7]], "born_charges_e": [{"site": "Sc1", "mean": 3.79, "tensor": [[3.7, 0, -0.02], [0, 3.9, 0], [-0.05, 0, 3.75]]}, {"site": "Sc2", "mean": 3.77, "tensor": [[3.55, 0, -0.2], [0, 3.64, 0], [-0.22, 0, 4.12]]}, {"site": "Sc3", "mean": 3.88, "tensor": [[3.72, 0, 0.32], [0, 4.14, 0], [0.36, 0, 3.77]]}, {"site": "O1", "mean": -2.56, "tensor": [[-2.23, 0, 0.12], [0, -2.86, 0], [0.14, 0, -2.6]]}, {"site": "O2", "mean": -2.56, "tensor": [[-2.39, 0, 0.5], [0, -2.68, 0], [0.41, 0, -2.6]]}, {"site": "O3", "mean": -2.52, "tensor": [[-2.29, 0, -0.51], [0, -2.57, 0], [-0.52, 0, -2.71]]}, {"site": "O4", "mean": -2.54, "tensor": [[-2.8, 0, -0.11], [0, -2.3, 0], [-0.06, 0, -2.51]]}, {"site": "O5", "mean": -2.54, "tensor": [[-2.39, 0, -0.04], [0, -2.71, 0], [0.01, 0, -2.52]]}], "infrared_active_frequencies_cm-1": [130, 151, 178, 181, 188, 262, 297, 299, 327, 336, 364, 402, 406, 430, 433, 462, 476, 536, 584, 631, 680], "permittivity_that_each_adds": [0.5, 2.67, 0.11, 2.35, 0.76, 0.93, 3.87, 0.19, 3.87, 0.03, 0.48, 0.05, 0.26, 1.1, 0.54, 0.19, 0.33, 0.22, 0.14, 0.02, 0.01], "other_optical_frequencies_cm-1": [120, 153, 180, 199, 216, 229, 245, 296, 333, 356, 384, 394, 437, 453, 462, 475, 481, 547, 568, 678, 686], "highest_polar_longitudinal_frequency_cm-1": 739}, "measured": ["Measured on Sc2O3 (Ia-3): electronic permittivity 4 (from n squared).", "Measured on Sc2O3 (Ia-3): electronic permittivity 3.96 (square of refractive index).", "Measured on Sc2O3 (Ia-3): electronic permittivity 4 (square of refractive index).", "Measured on Sc2O3 (Ia-3): highest zone-centre phonon 669 cm⁻¹ (powder, Raman).", "Measured on Sc2O3 (cubic, Ia-3): refractive index 1.9943 (at 589 nm).", "Measured on Sc2O3 (cubic, Ia-3): refractive index 1.964.", "Measured on Sc2O3 (Ia-3): refractive index 1.994 (at 589 nm).", "Measured on Sc2O3 (Ia-3): static permittivity 14.", "Measured on Sc2O3 (bixbyite, Ia-3): static permittivity 14."], "ground_state": {"method": "r²SCAN", "program": "dft", "energy_above_hull_meV_per_atom": 66, "magnetic_order": "none"}, "notes_on_the_results": {"notes": ["Of the 18.6 that the ions add to the mean permittivity, 3.87 comes from the vibration at 297 cm⁻¹ (kinetic energy 80% O and 20% Sc), 3.87 from that at 327 cm⁻¹ (62% O and 38% Sc) and 2.67 from that at 151 cm⁻¹ (59% O and 41% Sc). The lowest vibration that adds 0.1 or more is at 130 cm⁻¹ (75% Sc and 25% O), and adds 0.50. The polar vibrations' mean frequency, weighted by what each adds and taken over inverse squares, is 228 cm⁻¹.", "The lowest optical vibration's kinetic energy is 80% Sc and 20% O, and the highest one's 82% O and 18% Sc.", "The structure's symmetry forbids piezoelectricity.", "The remaining notes are on the crystal's structure and ground state.", "The crystal lies 66 meV per atom above another structure of this formula, a measured one (COD 4501808) in space group Ia-3."]}, "run_times": {"this_property": ["r²SCAN DFPT Γ-point phonons, permittivity and Born charges with their ground state (15 atoms, 60 k-points, 80-point k-mesh for the field's response in a reduced basis): 5.8 min on 16 vCPUs (AMD EPYC)."]}}